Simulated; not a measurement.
{"formula": "Ni8Si2As", "space_group": "C2/m", "property": "Bader charges", "method": {"name": "r²SCAN, with Bader's analysis of the density", "program": "our DFT code", "known_error": "In our tests on over 100 crystals, our DFT code's and VASP's mean charges of an element differed by 0.01 e in the median, and by about 0.3 e at most, in perchlorates, where our DFT code's match a calculation with all the electrons."}, "notes": ["Sites are numbered by element in the order of the structure's list, and are given only where an element's atoms differ by 0.05 e or more.", "A Bader charge is not an oxidation state: in a salt it's usually smaller, and in an alloy it also counts how the atoms share the space.", "Our own script averages the atoms' charges, and gives any maximum of the density on a bond between two like atoms of a non-metal or metalloid to those atoms.", "Electrons between the atoms, as in an electride, count as an atom's unless the density has a maximum there."], "structure": {"cell": {"a": 12.877, "b": 3.696, "c": 5.508, "beta": 111.2}, "sites": [["Ni", "4i", 0.0964, 0, 0.4566], ["Ni", "4i", 0.1704, 0, 0.9384], ["Ni", "4i", 0.3101, 0, 0.724], ["Ni", "4i", 0.4736, 0, 0.241], ["Si", "4i", 0.3139, 0, 0.3194], ["As", "2a", 0, 0, 0]], "relaxed_in": "r²SCAN", "starting_structure": "a calculated one from the Alexandria database"}, "values": {"mean_charges_e": {"Ni": -0.12, "Si": 0.59, "As": -0.22}, "charges_of_unlike_sites_e": {"Ni1": -0.13, "Ni2": -0.19, "Ni3": -0.09, "Ni4": -0.07}, "mean_basin_volumes_Å3": {"Ni": 11.0, "Si": 10.0, "As": 14.2}}, "ground_state": {"method": "r²SCAN", "program": "our DFT code", "energy_above_hull_meV_per_atom": 49, "magnetic_order": "none"}, "run_times": {"this_property": ["Our DFT code, r²SCAN single point with Bader charges (11 atoms, 800 k-points): 34 s on 16 vCPUs (AMD EPYC)."]}}